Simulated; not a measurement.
{"defect": "a vacancy of O", "place": "1.8 Å into the orthorhombic HfO₂ from interface 2, orthorhombic HfO₂(100) over amorphous SiO₂", "stack": "orthorhombic HfO₂(100) on amorphous SiO₂", "series": ["the O vacancy in a stack of orthorhombic HfO₂(100) on amorphous SiO₂, by its depth at interface 2, orthorhombic HfO₂(100) over amorphous SiO₂"], "model": "The clean cell has 261 atoms and is 11.3 × 11.3 Å in the plane. It repeats 13 Å of orthorhombic HfO₂ and 13 Å of amorphous SiO₂, with no vacuum. The periodic stack has 13 Å of orthorhombic HfO₂(100), at its own lattice, and 13 Å of amorphous SiO₂, with two abrupt interfaces and no hydrogen. The crystal's longest axis is normal to the interfaces, so it is polarised along them, and not across them. The glass was melted and quenched between the crystal's faces, with springs to keep the crystal whole, on the learned potential NEP89, and then annealed on the learned potential PET-MAD, while a restraint kept the layers from polarising along the normal. This one was chosen from 8 that r²SCAN relaxed, by their energies, gaps, built-in fields and odd coordinations. r²SCAN aged it by keeping whichever of 210 local disturbances lowered it, and relaxed its atoms and its period. It is one model of many possible local structures.", "method": "Plane-wave PAW DFT in our DFT code, with waves that fade out about a cutoff of 510 eV and end at 561, the one k-point (¼, ¼, ¼) and 0.01 eV of Gaussian smearing. The meta-GGA r²SCAN and the screened hybrid HSE06 each relaxed all the atoms, at a fixed lattice. The learned potential PET-MAD, which knows no charge, relaxed 34 starts near this site and proposed 5 forms. Rough neutral single points, and then the relaxed states' orbitals, suggested which charges could be stable with the Fermi level between about -0.4 and 7.1 eV on HSE06's scale below. No charge past ±4 was tried, nor past ±2 in a cell that differs from the clean one only by an O atom or an added H. r²SCAN relaxed the likeliest forms, and some that were built by rule, with the charge +2, +1, 0, −1 or −2. In each charge that it held, it also relaxed any new form among the lowest two that another learned potential found from those forms and 32 or more distortions. That search had two rounds, whose starts and forms are counted together, repeats included. The second had more and other distortions, and handed up to twice as many forms to r²SCAN. HSE06 relaxed the lowest of them and further starts, with the charge +2, +1, 0, −1 or −2. Each charge's lowest state was then solved again, in every functional, with a free spin and a search for lower electronic states. A charge counts only if it stays at the defect. Its periodic images are removed by this study's own solution of Komsa and Pasquarello's model, with a Gaussian charge and a fitted dipole between layers of calculated permittivity, lined up at the far atoms. As a check, HSE06 relaxed each state again in a cell of twice the area, without that search. A layer's band edges are calculated apart, in the same functional on a k-mesh, and lined up by the potential at its inner atoms. They are the bulk material's, and lack a thin layer's confinement, though a monolayer's are those of the lone sheet. A crystal's have r²SCAN's shift from spin–orbit coupling, which nothing else has, and a glass's lie in the tails of its bands. No energy has vibrations or temperature.", "known_errors": "Against 10 measured levels of dangling bonds at Si and SiC under SiO₂, HSE06 was 0.58 eV off on average (28% of the gap). That failed our check, as it did no better between like cases than predicting no change. On Si its +1/0 levels were on average 0.31 eV too low (28%), and its 0/−1 levels 0.13 eV too high (12%). On SiC those of a C adatom over a second-layer C, which may not be the measured centre, were 2.01 eV too high (62%). Against 46 measured levels of main-group defects in bulk crystals, placed in the middle of such stacks' channels, HSE06 gave a value for 43, and was 0.13 eV off on average (7% of the gap). That missed our marks, but beat predicting no change between like cases. Against 24 measured levels of transition metals placed likewise, HSE06 was 0.18 eV off on average (13% of the gap). That passed our check. Against 9 measured levels in insulators, which are less surely assigned, HSE06 gave a value for 7, and was 0.54 eV off on average (8% of the insulator's calculated gap), mostly too low. That missed our marks, but beat predicting no change between like cases. Against 36 measured valence offsets at insulators, HSE06 was 0.73 eV off on average (36% of their size), mostly too low. That missed our marks, but beat predicting no change between like cases. HSE06's isotropic hyperfine couplings were a median of 22% from 9 measured ones. That missed our marks, but beat predicting no change between like cases. This stack's HSE06 barrier for holes from orthorhombic HfO₂ into amorphous SiO₂, as a mean over its interfaces, is 0.52 eV (52%) under the median of 2 laboratories' measurements. A 4×4 k-mesh moved r²SCAN's formation energies of seven defects by up to 0.03 eV (about 1%) in a stack on Si that is 12 Å wide, and a Si vacancy's by 0.18 eV (about 5%) in one of 11 Å. The search for forms had one round unless the method says two, and it can miss a lower one, above all in a glass. After one round, a harder search put some charge over 0.1 eV lower in r²SCAN in 18 of 70 random defects, by 0.55 eV on average (19% of those formation energies) and up to 1.3. After two, a third round did so in 8 of 50 others, by 0.47 eV on average (23% of those formation energies) and up to 1.0. A state with fewer than two unpaired electrons had our DFT code's light search for lower electronic states, and its standard one lowered none of 180 such states. In 139 defects, VASP's r²SCAN levels on the same structures differed by 0.02 eV on average (0.8% of the first layer's HSE06 gap).", "notes": ["In charge 0 the atoms ended in different forms in HSE06 and r²SCAN, so part of their difference is one of structure.", "A cell of twice the area moves HSE06's energy of charge +2 by +0.31 eV, so the values aren't converged to better than that.", "In a cell of twice the area, charge +2, +1, 0 and −1 relaxed to other bonds, which is part of its change there."], "conventions": "Edges, levels and orbitals count from each functional's own valence edge of orthorhombic HfO₂, where that layer comes nearest to the defect. A formation energy has the Fermi level there, and exchanges atoms with O₂ molecules. Atoms keep their numbers in the clean stack. The near atoms' places count from the defect's centre, with z across the layers. Each is at its periodic image nearest that, so a bond may cross the cell's edge. An IAO charge is an atom's charge in our DFT code's intrinsic atomic orbitals. A distortion includes any shift of whole layers against each other, which so small a cell can exaggerate.", "the_site_in_the_clean_stack_in_HSE06": {"atoms": [{"atom": "O122", "bonds_angstrom": ["Hf 2.020", "Hf 2.084", "Hf 2.149"], "bond_angles_degrees": [109.1, 124.3, 124.5], "iao_charge": -0.76}], "distances_between_its_neighbours_angstrom": [3.45, 3.63, 3.69]}, "band_edges_eV": {"HSE06": {"orthorhombic HfO₂": {"valence": 0.0, "conduction": 6.03}, "amorphous SiO₂": {"valence": -0.41, "conduction": 7.06}}, "HISS": {"orthorhombic HfO₂": {"valence": 0.0, "conduction": 6.91}, "amorphous SiO₂": {"valence": -0.44, "conduction": 8.1}}, "TASK": {"orthorhombic HfO₂": {"valence": 0.0, "conduction": 5.81}, "amorphous SiO₂": {"valence": -0.39, "conduction": 8.1}}, "r²SCAN": {"orthorhombic HfO₂": {"valence": 0.0, "conduction": 4.89}, "amorphous SiO₂": {"valence": -0.34, "conduction": 6.03}}, "G₀W₀ from HSE06, in the bulk crystal, on HSE06's scale, with no like correction to the defect's levels": {"known_error": "G₀W₀'s edges aren't shown to be better than the hybrids'. It has no vertex terms or vibrations, its gap of Si is 1.41 eV, or 26% over the 1.12 measured at room temperature, and a start from r²SCAN made seven crystals' gaps 6 to 15% narrower.", "orthorhombic HfO₂": {"valence": -0.82, "conduction": 6.08}}}, "lowest held charges as the Fermi level rises through the gap of orthorhombic HfO₂": {"HSE06": ["+2", "+1", "0", "−2"], "HISS": ["+2", "+1", "0", "−2"], "TASK": ["+2", "+1", "0", "−2"], "r²SCAN": ["+2", "+1", "0", "−2"]}, "charge_transition_levels": [{"charges": "+2/+1", "eV": {"HSE06": 3.92, "HISS": 4.55, "TASK": 3.57, "r²SCAN": 3.16}, "against orthorhombic HfO₂": {"in the gap": ["HSE06", "HISS", "TASK", "r²SCAN"]}, "in_HSE06": {"both_charges_can_be_the_lowest": true, "mass_weighted_distortion_angstrom_root_u": 9.1, "that without the shift of the whole orthorhombic HfO₂ against the rest": 8.3, "note": "The two charges differ in their bonds, so the distortion and any relaxation energy include that rebonding, which may have a barrier.", "from the edges of orthorhombic HfO₂, eV": {"over_valence": 3.92, "under_conduction": 2.11}, "from the edges of amorphous SiO₂, eV": {"over_valence": 4.33, "under_conduction": 3.14}, "at the fixed atoms of charge +2": {"vertical_level_eV": 5.7, "relaxation_energy_eV": 1.78}, "at the fixed atoms of charge +1": {"vertical_level_eV": 2.22, "relaxation_energy_eV": 1.7}, "eV in a cell of twice the area": 3.75}}, {"charges": "+1/0", "eV": {"HSE06": 4.04, "HISS": 4.69, "TASK": 3.65, "r²SCAN": 3.29}, "against orthorhombic HfO₂": {"in the gap": ["HSE06", "HISS", "TASK", "r²SCAN"]}, "in_HSE06": {"both_charges_can_be_the_lowest": true, "mass_weighted_distortion_angstrom_root_u": 3.8, "from the edges of orthorhombic HfO₂, eV": {"over_valence": 4.04, "under_conduction": 1.99}, "from the edges of amorphous SiO₂, eV": {"over_valence": 4.45, "under_conduction": 3.02}, "at the fixed atoms of charge +1": {"vertical_level_eV": 5.21, "relaxation_energy_eV": 1.17}, "at the fixed atoms of charge 0": {"vertical_level_eV": 2.83, "relaxation_energy_eV": 1.2}, "eV in a cell of twice the area": 3.95}}, {"charges": "0/−1", "eV": {"HSE06": 5.2, "HISS": 5.99, "TASK": 4.83, "r²SCAN": 4.33}, "against orthorhombic HfO₂": {"in the gap": ["HSE06", "HISS", "TASK", "r²SCAN"]}, "in_HSE06": {"both_charges_can_be_the_lowest": false, "mass_weighted_distortion_angstrom_root_u": 4.0, "from the edges of orthorhombic HfO₂, eV": {"over_valence": 5.2, "under_conduction": 0.83}, "from the edges of amorphous SiO₂, eV": {"over_valence": 5.62, "under_conduction": 1.85}, "at the fixed atoms of charge 0": {"vertical_level_eV": 6.1, "relaxation_energy_eV": 0.9}, "at the fixed atoms of charge −1": {"vertical_level_eV": 4.09, "relaxation_energy_eV": 1.11}, "eV in a cell of twice the area": 5.21}}, {"charges": "0/−2", "eV": {"HSE06": 5.13, "HISS": 5.92, "TASK": 4.65, "r²SCAN": 4.26}, "against orthorhombic HfO₂": {"in the gap": ["HSE06", "HISS", "TASK", "r²SCAN"]}, "in_HSE06": {"both_charges_can_be_the_lowest": true, "mass_weighted_distortion_angstrom_root_u": 9.6, "note": "The two charges differ in their bonds, so the distortion and any relaxation energy include that rebonding, which may have a barrier.", "from the edges of orthorhombic HfO₂, eV": {"over_valence": 5.13, "under_conduction": 0.9}, "from the edges of amorphous SiO₂, eV": {"over_valence": 5.54, "under_conduction": 1.93}, "eV in a cell of twice the area": 5.11}}, {"charges": "−1/−2", "eV": {"HSE06": 5.05, "HISS": 5.86, "TASK": 4.47, "r²SCAN": 4.2}, "against orthorhombic HfO₂": {"in the gap": ["HSE06", "HISS", "TASK", "r²SCAN"]}, "in_HSE06": {"both_charges_can_be_the_lowest": false, "mass_weighted_distortion_angstrom_root_u": 6.7, "note": "The two charges differ in their bonds, so the distortion and any relaxation energy include that rebonding, which may have a barrier.", "from the edges of orthorhombic HfO₂, eV": {"over_valence": 5.05, "under_conduction": 0.98}, "from the edges of amorphous SiO₂, eV": {"over_valence": 5.46, "under_conduction": 2.01}, "at the fixed atoms of charge −1": {"vertical_level_eV": 5.97, "relaxation_energy_eV": 0.92}, "at the fixed atoms of charge −2": {"vertical_level_eV": 4.1, "relaxation_energy_eV": 0.95}, "eV in a cell of twice the area": 5.0}}], "U = E(q+1) + E(q−1) − 2E(q), in eV, by q": {"+1": {"HSE06": 0.12, "HISS": 0.14, "TASK": 0.08, "r²SCAN": 0.13}, "0": {"HSE06": 1.17, "HISS": 1.29, "TASK": 1.18, "r²SCAN": 1.04}, "−1": {"HSE06": -0.15, "HISS": -0.12, "TASK": -0.36, "r²SCAN": -0.14}}, "charge_states": [{"charge": "+2", "formation_energy_eV": {"HSE06": -1.35, "HISS": -2.25, "r²SCAN": 0.5}, "in_HSE06": {"net_spin_moment_mu_B": 0, "atoms": [{"atom": "Hf4", "bonds_angstrom": {"O200": 2.079, "O109": 2.08, "O91": 2.085, "O113": 2.103, "O208": 2.202, "O248": 2.224, "O143": 2.393}, "iao_charge": 1.6, "iao_charge_in_the_clean_stack": 1.61}, {"atom": "Hf8", "bonds_angstrom": {"O136": 1.895, "O227": 2.13, "O111": 2.131, "O261": 2.228, "O110": 2.299, "O93": 2.339, "O208": 2.405}, "iao_charge": 1.58, "iao_charge_in_the_clean_stack": 1.55}, {"atom": "Hf13", "bonds_angstrom": {"O87": 1.996, "O72": 2.001, "O91": 2.019, "O110": 2.038, "O64": 2.265, "O112": 2.309, "O60": 2.63}, "iao_charge": 1.51, "iao_charge_in_the_clean_stack": 1.55}, {"atom": "Hf9", "bonds_angstrom": {"O230": 2.018, "O123": 2.028, "O248": 2.102, "O139": 2.189, "O188": 2.198, "O102": 2.281, "O112": 2.375}, "iao_charge": 1.62, "iao_charge_in_the_clean_stack": 1.64}, {"atom": "O91", "bonds_angstrom": {"Hf13": 2.019, "Hf4": 2.085, "Hf20": 2.235}, "bond_angles_degrees": [110.3, 112.8, 126.1], "iao_charge": -0.77, "iao_charge_in_the_clean_stack": -0.78}, {"atom": "Hf10", "bonds_angstrom": {"O143": 2.003, "O203": 2.06, "O125": 2.12, "O216": 2.163, "O150": 2.169, "O114": 2.366, "O109": 2.539}, "iao_charge": 1.67, "iao_charge_in_the_clean_stack": 1.65}, {"atom": "O95", "bonds_angstrom": {"Hf16": 2.019, "Hf14": 2.061, "Hf5": 2.243}, "bond_angles_degrees": [102.5, 108.6, 128.0], "iao_charge": -0.78, "iao_charge_in_the_clean_stack": -0.82}], "distances_across_the_defect_angstrom": {"Hf4–Hf13": 3.66, "Hf4–Hf8": 3.9, "Hf8–Hf13": 3.92}, "new_bonds_angstrom": {"Hf4–O91": 2.08, "Hf5–O95": 2.24, "Hf8–O208": 2.4, "Hf13–O60": 2.63}, "broken_bonds_angstrom": {"Hf9–O91": 3.2, "Hf10–O95": 2.99}, "largest_move_of_a_host_atom_angstrom": {"within 5 Å": 1.05, "beyond": 0.79}, "localised_orbitals": [{"eV": 5.39, "spin": "both", "filling": 0.0, "share_on_the_near_atoms": 0.79, "largest_shares": {"Hf4": 0.21, "Hf8": 0.14, "O208": 0.1, "O110": 0.07}}], "included_correction_for_periodic_images_eV": 0.12, "near_atoms_angstrom": {"O110": [1.73, -0.35, 0.82], "O208": [-0.3, 0.4, -1.89], "Hf4": [-2.02, -0.06, -0.6], "O91": [-1.39, -1.28, 0.97], "Hf8": [1.63, 1.31, -0.77], "Hf13": [0.28, -1.03, 2.08], "O109": [-2.17, 1.57, 0.69], "O87": [-0.64, 0.61, 2.76], "O93": [0.83, 2.63, 1.0], "O112": [0.72, -2.77, 0.64], "O261": [2.54, -0.54, -1.6], "O248": [-1.78, -2.04, -1.59], "Hf2": [2.34, -2.26, -0.46], "O136": [0.89, 2.85, -1.6], "Hf19": [-0.92, 2.57, 2.18], "O143": [-2.25, 1.79, -2.11], "O188": [0.93, -2.82, -2.06], "O113": [-3.63, -0.48, 0.68], "O111": [3.27, 1.79, 0.5], "Hf9": [-0.74, -3.75, -0.96], "O64": [1.84, -0.26, 3.54], "O200": [-3.66, -0.49, -1.8], "O72": [0.74, -2.58, 3.25], "O227": [3.22, 1.77, -2.11], "O114": [-1.47, 3.97, 0.67], "Hf20": [-3.14, -1.95, 2.18], "O60": [-1.68, -1.68, 3.71], "Hf10": [-3.0, 3.28, -1.0], "O123": [-2.38, -4.08, 0.19], "O216": [-1.27, 4.32, -1.76], "O125": [-4.54, 2.34, 0.12], "O102": [-0.18, -5.13, 0.77], "O230": [-1.61, -4.56, -2.59], "O139": [0.71, -5.26, -1.62], "Hf14": [-1.93, -5.46, 1.83], "O150": [-4.82, 3.15, -2.17], "Hf5": [-4.3, -4.51, -0.35], "O95": [-3.73, 5.21, 1.16], "O203": [-3.79, 5.12, -1.46], "Hf16": [-5.37, 4.8, 2.25]}}, "change of HSE06's formation energy in a cell of twice the area, eV": 0.31}, {"charge": "+1", "formation_energy_eV": {"HSE06": 2.57, "HISS": 2.3, "r²SCAN": 3.66}, "in_HSE06": {"net_spin_moment_mu_B": 1, "atoms": [{"atom": "Hf4", "bonds_angstrom": {"O208": 2.054, "O109": 2.12, "O91": 2.131, "O113": 2.148, "O200": 2.176, "O248": 2.213}, "iao_charge": 1.46, "iao_charge_in_the_clean_stack": 1.61}, {"atom": "Hf8", "bonds_angstrom": {"O136": 1.909, "O111": 2.09, "O227": 2.198, "O261": 2.226, "O93": 2.25, "O110": 2.269}, "iao_charge": 1.43, "iao_charge_in_the_clean_stack": 1.55}, {"atom": "Hf13", "bonds_angstrom": {"O87": 2.004, "O72": 2.02, "O91": 2.032, "O110": 2.041, "O112": 2.274, "O64": 2.289}, "iao_charge": 1.43, "iao_charge_in_the_clean_stack": 1.55}, {"atom": "O143", "bonds_angstrom": {"Si151": 1.624, "Hf10": 1.92}, "bond_angles_degrees": [166.7], "iao_charge": -0.78, "iao_charge_in_the_clean_stack": -0.8}, {"atom": "Hf9", "bonds_angstrom": {"O230": 2.02, "O123": 2.029, "O248": 2.059, "O188": 2.201, "O139": 2.203, "O102": 2.25, "O112": 2.39}, "iao_charge": 1.61, "iao_charge_in_the_clean_stack": 1.64}, {"atom": "O91", "bonds_angstrom": {"Hf13": 2.032, "Hf20": 2.112, "Hf4": 2.131}, "bond_angles_degrees": [111.0, 112.6, 122.3], "iao_charge": -0.76, "iao_charge_in_the_clean_stack": -0.78}, {"atom": "Hf10", "bonds_angstrom": {"O143": 1.92, "O203": 2.065, "O125": 2.135, "O150": 2.181, "O216": 2.201, "O114": 2.47, "O109": 2.533}, "iao_charge": 1.65, "iao_charge_in_the_clean_stack": 1.65}, {"atom": "O95", "bonds_angstrom": {"Hf16": 2.014, "Hf14": 2.073, "Hf5": 2.324}, "bond_angles_degrees": [100.3, 106.8, 127.0], "iao_charge": -0.79, "iao_charge_in_the_clean_stack": -0.82}], "distances_across_the_defect_angstrom": {"Hf4–Hf13": 3.43, "Hf8–Hf13": 3.61, "Hf4–Hf8": 3.76}, "new_bonds_angstrom": {"Hf4–O91": 2.13, "Hf5–O95": 2.32}, "broken_bonds_angstrom": {"Hf4–O143": 2.92, "Hf9–O91": 3.19, "Hf10–O95": 2.9}, "largest_move_of_a_host_atom_angstrom": {"within 5 Å": 0.74, "beyond": 0.58}, "hirshfeld_spins": {"Hf8": 0.27, "Hf4": 0.27, "Hf13": 0.15, "O110": 0.05}, "hyperfine_couplings_MHz": [{"atom": "Hf8", "isotope": "Hf-177", "isotropic": 173.3, "principal_values": [161.2, 163.4, 195.2]}, {"atom": "Hf4", "isotope": "Hf-177", "isotropic": 147.8, "principal_values": [134.2, 137.3, 171.9]}, {"atom": "O110", "isotope": "O-17", "isotropic": -25.9, "principal_values": [-39.0, -19.5, -19.1]}, {"atom": "O208", "isotope": "O-17", "isotropic": -26.7, "principal_values": [-35.9, -22.5, -21.6]}], "localised_orbitals": [{"eV": 2.73, "spin": "up", "filling": 1.0, "share_on_the_near_atoms": 0.89, "largest_shares": {"Hf8": 0.22, "Hf4": 0.22, "Hf13": 0.1, "O110": 0.09}}, {"eV": 4.91, "spin": "down", "filling": 0.0, "share_on_the_near_atoms": 0.86, "largest_shares": {"Hf8": 0.21, "Hf4": 0.2, "Hf13": 0.12, "O110": 0.08}}, {"eV": 5.81, "spin": "up", "filling": 0.0, "share_on_the_near_atoms": 0.7, "largest_shares": {"Hf4": 0.19, "Hf8": 0.09, "Hf2": 0.07, "Hf13": 0.05}}], "included_correction_for_periodic_images_eV": 0.01, "near_atoms_angstrom": {"Hf4": [-1.81, -0.14, -0.51], "Hf8": [1.68, 1.26, -0.52], "Hf13": [0.38, -0.99, 1.99], "O110": [2.04, -0.44, 0.94], "O91": [-1.38, -1.46, 1.11], "O208": [-0.78, 0.23, -2.25], "O109": [-2.16, 1.59, 0.67], "O87": [-0.63, 0.55, 2.77], "O112": [0.8, -2.75, 0.62], "O93": [0.94, 2.6, 1.13], "O261": [2.51, -0.53, -1.56], "O136": [0.72, 2.62, -1.44], "O248": [-1.75, -2.12, -1.48], "Hf2": [2.42, -2.28, -0.47], "Hf19": [-0.88, 2.53, 2.19], "O113": [-3.54, -0.49, 0.71], "O188": [0.97, -2.85, -2.06], "O111": [3.35, 1.8, 0.61], "Si151": [-1.57, 1.12, -3.36], "O143": [-2.42, 2.06, -2.34], "Hf9": [-0.68, -3.8, -0.95], "O200": [-3.55, -0.48, -1.77], "O64": [1.88, -0.26, 3.56], "O72": [0.73, -2.54, 3.23], "O227": [3.21, 1.8, -2.0], "O114": [-1.36, 3.96, 0.71], "Hf20": [-3.11, -1.96, 2.22], "Hf10": [-3.01, 3.29, -1.0], "O123": [-2.33, -4.21, 0.15], "O216": [-1.26, 4.4, -1.73], "O125": [-4.55, 2.32, 0.12], "O102": [-0.11, -5.12, 0.79], "O230": [-1.52, -4.52, -2.64], "O139": [0.78, -5.3, -1.63], "Hf14": [-1.89, -5.49, 1.82], "O150": [-4.87, 3.19, -2.14], "Hf5": [-4.27, -4.51, -0.37], "O95": [-3.68, 5.12, 1.15], "O203": [-3.78, 5.14, -1.51], "Hf16": [-5.32, 4.78, 2.26]}}, "change of HSE06's formation energy in a cell of twice the area, eV": 0.13, "higher_forms_without_the_electronic_search": {"HSE06": [{"eV_higher": 0.17, "net_spin_moment_mu_B": 1}], "r²SCAN": [{"eV_higher": 0.11, "net_spin_moment_mu_B": 1}]}}, {"charge": "0", "formation_energy_eV": {"HSE06": 6.61, "HISS": 6.99, "r²SCAN": 6.95}, "in_HSE06": {"net_spin_moment_mu_B": 0, "atoms": [{"atom": "Hf4", "bonds_angstrom": {"O208": 2.046, "O109": 2.148, "O91": 2.168, "O113": 2.172, "O248": 2.202, "O200": 2.348}, "iao_charge": 1.36, "iao_charge_in_the_clean_stack": 1.61}, {"atom": "Hf8", "bonds_angstrom": {"O136": 1.913, "O111": 2.142, "O93": 2.226, "O261": 2.24, "O110": 2.313, "O227": 2.328}, "iao_charge": 1.32, "iao_charge_in_the_clean_stack": 1.55}, {"atom": "Hf13", "bonds_angstrom": {"O87": 2.011, "O91": 2.033, "O110": 2.056, "O72": 2.094, "O112": 2.294, "O64": 2.326}, "iao_charge": 1.31, "iao_charge_in_the_clean_stack": 1.55}, {"atom": "O143", "bonds_angstrom": {"Si151": 1.613, "Hf10": 1.914}, "bond_angles_degrees": [164.8], "iao_charge": -0.78, "iao_charge_in_the_clean_stack": -0.8}, {"atom": "Hf9", "bonds_angstrom": {"O123": 2.03, "O230": 2.034, "O248": 2.061, "O188": 2.208, "O139": 2.21, "O102": 2.242, "O112": 2.344}, "iao_charge": 1.61, "iao_charge_in_the_clean_stack": 1.64}, {"atom": "O91", "bonds_angstrom": {"Hf13": 2.033, "Hf20": 2.064, "Hf4": 2.168}, "bond_angles_degrees": [100.3, 113.0, 127.1], "iao_charge": -0.75, "iao_charge_in_the_clean_stack": -0.78}, {"atom": "Hf10", "bonds_angstrom": {"O143": 1.914, "O203": 2.066, "O125": 2.135, "O150": 2.179, "O216": 2.229, "O109": 2.479, "O114": 2.541}, "iao_charge": 1.65, "iao_charge_in_the_clean_stack": 1.65}, {"atom": "O95", "bonds_angstrom": {"Hf16": 2.009, "Hf14": 2.075, "Hf5": 2.376}, "bond_angles_degrees": [99.0, 105.7, 126.9], "iao_charge": -0.8, "iao_charge_in_the_clean_stack": -0.82}], "distances_across_the_defect_angstrom": {"Hf4–Hf13": 3.23, "Hf8–Hf13": 3.39, "Hf4–Hf8": 3.54}, "new_bonds_angstrom": {"Hf4–O91": 2.17, "Hf5–O95": 2.38}, "broken_bonds_angstrom": {"Hf4–O143": 3.12, "Hf9–O91": 3.11, "Hf10–O95": 2.87}, "largest_move_of_a_host_atom_angstrom": {"within 5 Å": 0.61, "beyond": 0.53}, "localised_orbitals": [{"eV": 3.26, "spin": "both", "filling": 1.0, "share_on_the_near_atoms": 0.89, "largest_shares": {"Hf4": 0.24, "Hf8": 0.23, "Hf13": 0.16, "O110": 0.06}}, {"eV": 5.83, "spin": "both", "filling": 0.0, "share_on_the_near_atoms": 0.75, "largest_shares": {"Hf4": 0.15, "Hf8": 0.11, "Hf13": 0.11, "Hf2": 0.06}}], "included_correction_for_periodic_images_eV": 0.0, "near_atoms_angstrom": {"Hf4": [-1.68, -0.15, -0.44], "Hf8": [1.59, 1.21, -0.45], "Hf13": [0.4, -0.94, 1.89], "O91": [-1.38, -1.58, 1.16], "O208": [-0.86, 0.25, -2.27], "O110": [2.18, -0.52, 0.96], "O109": [-2.2, 1.63, 0.65], "O87": [-0.67, 0.52, 2.78], "O112": [0.83, -2.77, 0.59], "O261": [2.48, -0.51, -1.57], "O93": [0.96, 2.6, 1.16], "O136": [0.69, 2.6, -1.41], "O248": [-1.74, -2.1, -1.45], "Hf2": [2.44, -2.25, -0.48], "Hf19": [-0.88, 2.51, 2.17], "O113": [-3.49, -0.49, 0.72], "O188": [0.98, -2.85, -2.08], "O111": [3.34, 1.79, 0.63], "Si151": [-1.63, 1.13, -3.38], "Hf9": [-0.66, -3.78, -0.92], "O64": [1.89, -0.24, 3.54], "O200": [-3.59, -0.47, -1.78], "O143": [-2.47, 2.13, -2.43], "O72": [0.72, -2.53, 3.21], "O227": [3.2, 1.82, -2.02], "O114": [-1.32, 3.96, 0.73], "Hf20": [-3.1, -1.97, 2.23], "Hf10": [-3.05, 3.27, -1.01], "O123": [-2.33, -4.26, 0.13], "O216": [-1.27, 4.41, -1.72], "O125": [-4.59, 2.3, 0.1], "O102": [-0.11, -5.11, 0.8], "O230": [-1.5, -4.5, -2.63], "O139": [0.78, -5.3, -1.62], "Hf14": [-1.89, -5.51, 1.81], "Hf5": [-4.26, -4.51, -0.39], "O150": [-4.91, 3.19, -2.14], "O95": [-3.66, 5.07, 1.15], "O203": [-3.8, 5.13, -1.51], "Hf16": [-5.32, 4.78, 2.25]}}, "change of HSE06's formation energy in a cell of twice the area, eV": 0.05, "higher_forms_without_the_electronic_search": {"HSE06": [{"eV_higher": 0.06, "net_spin_moment_mu_B": 0}]}}, {"charge": "−1", "formation_energy_eV": {"HSE06": 11.81, "HISS": 12.98, "r²SCAN": 11.28}, "in_HSE06": {"net_spin_moment_mu_B": 1, "atoms": [{"atom": "Hf4", "bonds_angstrom": {"O208": 2.054, "O109": 2.152, "O91": 2.157, "O113": 2.18, "O248": 2.2, "O200": 2.324}, "iao_charge": 1.34, "iao_charge_in_the_clean_stack": 1.61}, {"atom": "Hf8", "bonds_angstrom": {"O136": 1.92, "O111": 2.151, "O261": 2.212, "O93": 2.318, "O110": 2.343, "O227": 2.694}, "iao_charge": 1.16, "iao_charge_in_the_clean_stack": 1.55}, {"atom": "Hf13", "bonds_angstrom": {"O91": 2.031, "O87": 2.035, "O110": 2.073, "O72": 2.144, "O112": 2.35, "O64": 2.362}, "iao_charge": 1.18, "iao_charge_in_the_clean_stack": 1.55}, {"atom": "O143", "bonds_angstrom": {"Si151": 1.609, "Hf10": 1.926}, "bond_angles_degrees": [163.9], "iao_charge": -0.79, "iao_charge_in_the_clean_stack": -0.8}, {"atom": "Hf9", "bonds_angstrom": {"O123": 2.024, "O230": 2.05, "O248": 2.063, "O139": 2.195, "O188": 2.228, "O102": 2.277, "O112": 2.292}, "iao_charge": 1.61, "iao_charge_in_the_clean_stack": 1.64}, {"atom": "O91", "bonds_angstrom": {"Hf13": 2.031, "Hf20": 2.064, "Hf4": 2.157}, "bond_angles_degrees": [98.1, 112.9, 128.4], "iao_charge": -0.74, "iao_charge_in_the_clean_stack": -0.78}], "distances_across_the_defect_angstrom": {"Hf4–Hf13": 3.16, "Hf8–Hf13": 3.19, "Hf4–Hf8": 3.43}, "new_bonds_angstrom": {"Hf4–O91": 2.16, "Hf5–O95": 2.38}, "broken_bonds_angstrom": {"Hf4–O143": 3.15, "Hf9–O91": 3.09}, "largest_move_of_a_host_atom_angstrom": {"within 5 Å": 0.63, "beyond": 0.51}, "hirshfeld_spins": {"Hf8": 0.24, "Hf13": 0.22, "Hf2": 0.08, "Hf4": 0.08}, "hyperfine_couplings_MHz": [{"atom": "O93", "isotope": "O-17", "isotropic": -26.9, "principal_values": [-36.7, -22.2, -21.7]}, {"atom": "Hf4", "isotope": "Hf-177", "isotropic": -18.7, "principal_values": [-22.9, -19.2, -13.9]}, {"atom": "Hf13", "isotope": "Hf-177", "isotropic": -9.2, "principal_values": [-17.9, -8.9, -0.8]}, {"atom": "Hf8", "isotope": "Hf-177", "isotropic": 4.5, "principal_values": [-5.7, 7.7, 11.5]}], "localised_orbitals": [{"eV": 2.93, "spin": "up", "filling": 1.0, "share_on_the_near_atoms": 0.89, "largest_shares": {"Hf8": 0.25, "Hf4": 0.19, "Hf13": 0.18, "O110": 0.05}}, {"eV": 3.22, "spin": "down", "filling": 1.0, "share_on_the_near_atoms": 0.89, "largest_shares": {"Hf8": 0.26, "Hf4": 0.22, "Hf13": 0.18}}, {"eV": 4.47, "spin": "up", "filling": 1.0, "share_on_the_near_atoms": 0.87, "largest_shares": {"Hf8": 0.2, "Hf13": 0.17, "Hf4": 0.08, "O93": 0.06}}, {"eV": 5.67, "spin": "down", "filling": 0.0, "share_on_the_near_atoms": 0.81, "largest_shares": {"Hf8": 0.16, "Hf13": 0.13, "Hf4": 0.1, "Hf2": 0.07}}, {"eV": 6.19, "spin": "up", "filling": 0.0, "share_on_the_near_atoms": 0.59, "largest_shares": {"Hf4": 0.12, "Hf8": 0.1, "Hf13": 0.09, "Hf19": 0.06}}], "included_correction_for_periodic_images_eV": 0.04, "near_atoms_angstrom": {"Hf4": [-1.68, -0.18, -0.43], "Hf8": [1.48, 1.13, -0.35], "Hf13": [0.4, -0.92, 1.84], "O208": [-0.85, 0.25, -2.25], "O91": [-1.38, -1.61, 1.16], "O110": [2.26, -0.65, 0.96], "O109": [-2.22, 1.58, 0.68], "O87": [-0.73, 0.45, 2.83], "O261": [2.48, -0.41, -1.58], "O136": [0.7, 2.55, -1.39], "O112": [0.83, -2.85, 0.57], "O248": [-1.73, -2.12, -1.46], "O93": [0.95, 2.79, 1.17], "Hf2": [2.41, -2.18, -0.52], "Hf19": [-0.85, 2.41, 2.12], "O113": [-3.5, -0.52, 0.73], "O188": [0.98, -2.83, -2.11], "O111": [3.29, 1.76, 0.63], "Si151": [-1.62, 1.15, -3.35], "Hf9": [-0.64, -3.79, -0.91], "O200": [-3.56, -0.47, -1.76], "O64": [1.89, -0.24, 3.54], "O143": [-2.46, 2.14, -2.4], "O72": [0.73, -2.53, 3.22], "Hf20": [-3.1, -1.99, 2.24], "O227": [3.34, 1.92, -2.14], "Hf10": [-3.02, 3.29, -0.96], "O123": [-2.31, -4.28, 0.12], "O102": [-0.1, -5.17, 0.81], "O230": [-1.48, -4.49, -2.65], "O139": [0.79, -5.29, -1.62]}}, "change of HSE06's formation energy in a cell of twice the area, eV": 0.05, "higher_forms_without_the_electronic_search": {"HSE06": [{"eV_higher": 0.16, "net_spin_moment_mu_B": 1}], "r²SCAN": [{"eV_higher": 0.1, "net_spin_moment_mu_B": 1}]}}, {"charge": "−2", "formation_energy_eV": {"HSE06": 16.86, "HISS": 18.84, "r²SCAN": 15.48}, "in_HSE06": {"net_spin_moment_mu_B": 0, "atoms": [{"atom": "Hf4", "bonds_angstrom": {"O208": 2.043, "O109": 2.174, "O113": 2.189, "O248": 2.189, "O91": 2.223, "O200": 2.348, "Hf8": 3.355}, "iao_charge": 1.29, "iao_charge_in_the_clean_stack": 1.61}, {"atom": "Hf8", "bonds_angstrom": {"O136": 1.933, "O111": 2.192, "O261": 2.217, "O93": 2.239, "O110": 2.319, "Hf4": 3.355}, "iao_charge": 1.06, "iao_charge_in_the_clean_stack": 1.55}, {"atom": "Hf13", "bonds_angstrom": {"O87": 2.049, "O91": 2.052, "O110": 2.083, "O72": 2.171, "O112": 2.326, "O64": 2.442}, "iao_charge": 1.08, "iao_charge_in_the_clean_stack": 1.55}, {"atom": "O143", "bonds_angstrom": {"Si151": 1.6, "Hf10": 1.948}, "bond_angles_degrees": [164.1], "iao_charge": -0.81, "iao_charge_in_the_clean_stack": -0.8}, {"atom": "O227", "bonds_angstrom": {"Si174": 1.582, "Hf1": 2.058}, "bond_angles_degrees": [102.3], "iao_charge": -0.88, "iao_charge_in_the_clean_stack": -0.86}, {"atom": "Hf9", "bonds_angstrom": {"O123": 2.034, "O248": 2.076, "O230": 2.077, "O139": 2.204, "O188": 2.255, "O102": 2.267, "O112": 2.326}, "iao_charge": 1.61, "iao_charge_in_the_clean_stack": 1.64}, {"atom": "O91", "bonds_angstrom": {"Hf13": 2.052, "Hf20": 2.068, "Hf4": 2.223}, "bond_angles_degrees": [92.8, 110.7, 126.4], "iao_charge": -0.76, "iao_charge_in_the_clean_stack": -0.78}], "distances_across_the_defect_angstrom": {"Hf4–Hf13": 3.1, "Hf8–Hf13": 3.1, "Hf4–Hf8": 3.36}, "new_bonds_angstrom": {"Hf4–O91": 2.22}, "broken_bonds_angstrom": {"Hf4–O143": 3.22, "Hf8–O227": 2.98, "Hf9–O91": 2.85}, "largest_move_of_a_host_atom_angstrom": {"within 5 Å": 0.64, "beyond": 0.36}, "localised_orbitals": [{"eV": 2.95, "spin": "both", "filling": 1.0, "share_on_the_near_atoms": 0.89, "largest_shares": {"Hf8": 0.25, "Hf4": 0.19, "Hf13": 0.17, "Hf19": 0.07}}, {"eV": 4.45, "spin": "both", "filling": 1.0, "share_on_the_near_atoms": 0.88, "largest_shares": {"Hf8": 0.18, "Hf13": 0.17, "Hf4": 0.1, "Hf19": 0.08}}, {"eV": 6.26, "spin": "both", "filling": 0.0, "share_on_the_near_atoms": 0.54, "largest_shares": {"Hf4": 0.09, "Hf19": 0.09, "Hf13": 0.08, "Hf8": 0.08}}], "included_correction_for_periodic_images_eV": 0.12, "near_atoms_angstrom": {"Hf4": [-1.65, -0.2, -0.44], "Hf8": [1.42, 1.14, -0.27], "Hf13": [0.4, -0.97, 1.75], "O208": [-0.91, 0.27, -2.28], "O91": [-1.37, -1.78, 1.1], "O110": [2.29, -0.62, 0.96], "O109": [-2.25, 1.59, 0.64], "O87": [-0.82, 0.3, 2.8], "O261": [2.44, -0.28, -1.63], "O136": [0.7, 2.55, -1.39], "Hf19": [-0.76, 2.24, 2.03], "O112": [0.96, -2.91, 0.59], "O248": [-1.82, -2.12, -1.48], "Hf2": [2.35, -2.04, -0.59], "O93": [1.02, 2.81, 1.16], "O113": [-3.46, -0.53, 0.74], "O188": [0.93, -2.8, -2.13], "O111": [3.33, 1.76, 0.61], "Hf9": [-0.67, -3.73, -0.85], "Si151": [-1.66, 1.22, -3.34], "O200": [-3.59, -0.39, -1.75], "O64": [1.91, -0.24, 3.53], "O143": [-2.46, 2.23, -2.39], "O72": [0.73, -2.54, 3.22], "Hf20": [-3.1, -2.02, 2.22], "Si174": [3.69, 0.45, -2.37], "O227": [3.45, 2.01, -2.28], "Hf10": [-3.05, 3.32, -0.89], "O123": [-2.36, -4.37, 0.09], "O102": [-0.13, -5.15, 0.84], "O230": [-1.5, -4.45, -2.61], "O139": [0.74, -5.25, -1.59], "Hf1": [4.83, 2.59, -0.87]}}, "change of HSE06's formation energy in a cell of twice the area, eV": 0.01, "higher_forms_without_the_electronic_search": {"HSE06": [{"eV_higher": 0.1, "net_spin_moment_mu_B": 0, "broken_bonds_angstrom": {"Hf2–O99": 3.06, "Hf8–O227": 2.91}}], "r²SCAN": [{"eV_higher": 0.08, "net_spin_moment_mu_B": 0, "broken_bonds_angstrom": {"Hf8–O227": 2.89}}]}}], "to_add_to_HSE06's_formation_energies_eV": {"with O from orthorhombic HfO₂ that is in equilibrium with the element Hf": -5.42}, "agreement_of_the_functionals": {"formation_energies_of_one_sign": "4 of 5"}, "run_times": ["r²SCAN relaxation in our DFT code, 16 runs (260 to 261 atoms): 95 to 1,165 s each on 16 vCPUs (AMD EPYC, AMD EPYC 9755, AMD EPYC 9R45, Intel Xeon, Intel Xeon 6975P-C).", "search of the defect's forms with the learned potential PET-MAD, 2 runs (260 atoms): 153 to 341 s each on 16 vCPUs (AMD EPYC).", "r²SCAN single point with a search for lower states in our DFT code, 6 runs (260 to 261 atoms): 261 to 1,823 s each on 16 vCPUs (AMD EPYC, Intel Xeon).", "r²SCAN rough single points on the proposed forms in our DFT code, 2 runs (260 atoms): 161 to 409 s each on 16 vCPUs (Intel Xeon).", "relaxations with a learned potential, and not DFT, 10 runs (260 atoms): 6 to 16 s each on one shared H100.", "HSE06 relaxation in our DFT code (261 atoms): 481 s on 32 vCPUs (AMD EPYC).", "HSE06 single point with a search for lower states in our DFT code (261 atoms): 63 s on one H200.", "HSE06 relaxation in our DFT code, 10 runs (260 to 521 atoms): 21 to 144 s each on one H100.", "HSE06 single point with a search for lower states in our DFT code, 5 runs (260 atoms): 57 to 65 s each on one H100.", "HISS single point with a search for lower states in our DFT code, 5 runs (260 atoms): 2,203 to 3,236 s each on 32 vCPUs (AMD EPYC 9755).", "HISS single point with a search for lower states in our DFT code (261 atoms): 75 s on one H200.", "TASK single point with a search for lower states in our DFT code, 6 runs (260 to 261 atoms): 414 to 1,629 s each on 16 vCPUs (AMD EPYC, Intel Xeon, Intel Xeon 6975P-C).", "HSE06 single point with a search for lower states in our DFT code, 8 runs (260 atoms): 2,204 to 5,113 s each on 32 vCPUs (AMD EPYC 9755).", "HSE06 relaxation in our DFT code (522 atoms): 42 s on one H200.", "HSE06 relaxation in our DFT code, 5 runs (521 atoms): 1,358 to 5,170 s each on 60 vCPUs (AMD EPYC, Intel Xeon)."]}